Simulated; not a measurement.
{"formula": "MgZnIn2", "space_group": "P4/mmm", "property": "relaxed structure and formation energy", "method": {"name": "r²SCAN", "program": "dft", "known_error": "On alloys and other crystals with few anions or none in our tests, it missed measured formation enthalpies by 0.05 eV per atom and volumes by 1.5% on average. Its competing phases and elements may have used any of our builds. Put on one zero, their energies agreed within 0.13 meV per atom in nine of ten, but about one magnetic run in fifty ended in another state."}, "notes": ["A learned potential took the relaxation's first steps, and DFT finished it. No distortion of lower symmetry was looked for, except any that an order of spins or orbitals brings, so the crystal may be unstable against one.", "The hull is built from a list of measured and predicted phases of these elements, in the same method. Most of those were relaxed by a learned potential and then loosely by DFT, which in a few left the potential's cell as it was.", "The states at the Fermi level are averaged over about 0.1 eV.", "The formation energy is relative to hcp Mg, hcp Zn and tetragonal In.", "Our list of phases has no other structure of this formula, so none was compared."], "values": {"formation_energy_eV_per_atom": -0.016, "energy_above_hull_meV_per_atom": 88, "cohesive_energy_eV_per_atom": 2.01, "band_gap_eV": 0.0, "states_at_fermi_level_per_eV_per_atom": 0.34, "unenhanced_sommerfeld_coefficient_mJ_per_K2_per_mol_of_atoms": 0.81, "density_g_per_cm3": 6.26, "volume_Å3_per_atom": 21.19, "magnetic_order": "none", "dimensions_of_bonding": 3, "is_polar": false, "nearest_neighbours_Å": {"Mg–In": 3.1, "Zn–In": 3.1}, "neighbours": {"Mg": "8 In at 3.10 Å and 4 Zn at 3.12 Å [cuboctahedron]", "Zn": "8 In at 3.10 Å and 4 Mg at 3.12 Å [cuboctahedron]", "In": "4 Mg at 3.10 Å, 4 Zn at 3.10 Å and 4 In at 3.12 Å [cuboctahedron]"}, "lowest_mixture_of_other_formulas": [{"formula": "Mg2In5", "space_group": "P4/mbm", "share_of_atoms": 0.438, "formation_energy_eV_per_atom": -0.096, "structure_is_by_analogy": true}, {"formula": "MgZn2", "space_group": "P6_3/mmc", "share_of_atoms": 0.375, "formation_energy_eV_per_atom": -0.165, "structure_is_from": "the Materials Project"}, {"formula": "In", "share_of_atoms": 0.188}], "energy_above_that_mixture_meV_per_atom": 88}, "structure": {"cell": {"a": 4.414, "c": 4.35}, "sites": [["Mg", "1a", 0, 0, 0], ["Zn", "1c", 0.5, 0.5, 0], ["In", "2e", 0, 0.5, 0.5]], "relaxed_in": "r²SCAN", "before_relaxation": {"source": "a calculated one from the Alexandria database", "space_group": "P4/mmm", "cell": {"a": 4.601, "c": 4.21}, "sites": [["Mg", "1a", 0, 0, 0], ["Zn", "1c", 0.5, 0.5, 0], ["In", "2e", 0, 0.5, 0.5]]}}, "notes_on_the_results": {"notes": ["No lower state came from starting with parallel or opposed spins."]}, "run_times": {"relaxation_and_ground_state": ["The learned potential PET-MAD, first guess at the structure, which DFT may not use (4 atoms): 10 s on 4 vCPUs (Intel Xeon).", "r²SCAN single point, 11 runs: from 6 s (4 atoms, 392 k-points, light settings) to 18 s (8 atoms, 192 k-points, spin-polarised, light settings) on 4 vCPUs (Intel Xeon), summing to 1.9 min.", "r²SCAN relaxation (4 atoms, 432 k-points, 5 steps): 11 s on 4 vCPUs (Intel Xeon).", "r²SCAN relaxation (4 atoms, 2,420 k-points, 5 steps): 18 s on 16 vCPUs (Intel Xeon).", "r²SCAN single point with band energies (4 atoms, 500 k-points, bands at 249 k-points): 14 s on 4 vCPUs (Intel Xeon).", "Together these used 15 vCPU-minutes."]}}